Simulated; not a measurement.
{"material": "A free film of tetragonal (P4₂/nmc) Hf0.5Zr0.5O2 with (100) faces, 12 layers of cations thick, at its crystal's own lattice, bare", "series": ["A free film of tetragonal (P4₂/nmc) Hf0.5Zr0.5O2 with (100) faces, at its crystal's own lattice, bare. What changes is the thickness.", "A free film of a compound in the phase tetragonal (P4₂/nmc) with (100) faces, 12 layers of cations thick, at its crystal's own lattice, bare. What changes is the compound.", "A free film of Hf0.5Zr0.5O2 with faces that come from the fluorite cube's {110}, 12 layers of cations thick, at its crystal's own lattice, bare. What changes is the phase and its face."], "method": "Plane-wave PAW DFT in VASP 6.6.1, with static nuclei and a 600 eV cutoff, on a neutral periodic film of Hf12Zr12O48 with 14 Å of vacuum and a dipole correction. It was cut from the crystal's r²SCAN+rVV10 structure (indexed on a cell of 3.580, 3.580 and 5.181 Å at 90.0°, 90.0° and 90.0°), with a face of 5.181 × 7.160 Å at 90.0°. Hf and Zr fill alternate planes, which cross the film. Energies are on a 2×1 k-mesh that is shifted off Γ. Levels are on a 2×2 one with Γ, which can miss a band's edge, and so are HSE06's energies, as differences from r²SCAN+rVV10's. One-shot HSE06 is HSE06's energy and levels on r²SCAN+rVV10's orbitals, without self-consistency. There is no vibrational energy, substrate or electrode. The learned potential PET-MAD, with an electrostatic term of ours, relaxed 237 arrangements of a face on 1 cut between the layers of cations, with the inside held, and then 22 whole films. It also relaxed 9 starts made from the forms that like films take at another thickness or strain, in a smaller cell or in a like compound, or from its own with Hf and Zr exchanged. This film comes from such a start. With steps from PET-MAD, r²SCAN+rVV10 relaxed 3 structures, and this is the lowest that keeps the phase. The others ended -0.01 and +0.59 eV from it. No larger cell was searched, and no other phase unless this film or a like one fell into it. Every atom was free, with no symmetry. The other functionals' values are single points on that structure and on its crystal's. By our own marks, a film keeps its phase if at most a twentieth of its middle layers' bonds break, as few are new, and as vectors they lie within 0.3 Å of the crystal's on average, and keep 40% of the differences between their lengths. A bond that moves by over 1.2 Å counts as broken.", "known_errors": ["r²SCAN+rVV10's bare surface energies, as means over Wulff shapes, against 17 measured on oxides, nearly all by calorimetry on powders: 28% off on average (our mark is 25%), and 7 are too large in size; the changes between them are 79% off (mark 50%), and 37 of 49 go the right way. This missed our marks. The measurements disagree too: monoclinic ZrO2 has 3.45 J/m² by its heat of solution (Radha et al., 2009), and 1.93 by that of adsorbing water (Drazin and Castro, 2015).", "r²SCAN+rVV10's shifts of the outer atoms, against 18 from diffraction on TiO2, Al2O3, MgO and ZnO: 64% off on average (our mark is 40%), and 12 are too large in size; 16 of 18 have the right sign. This missed our marks.", "The crystals' ionisation energies in HSE06, one-shot or self-consistent, against 9 from photoemission on oxides and GaN: 7% off on average (our mark is 10%), and 3 are too large in size; the changes between them are 71% off (mark 50%), and 24 of 27 go the right way. This missed our marks.", "A search with twice the effort, from another seed, found a lower form, by over 0.02 J/m², in 0 of 40 bare films that keep their phase. The largest gain was 0.00 J/m², or 0% of their mean surface energy.", "The records give the forms so found, but a film with no such start may have missed as much.", "In PBEsol, Quantum ESPRESSO's energies for each area differ from VASP's by 1.1% on average, in 82 of our bare films.", "On average over the 306 of our bare Hf0.5Zr0.5O2 films that had both, one-shot HSE06 differs from self-consistent HSE06 by 0.2% in the energy for each area, +0.05 eV (+0.6%) in the ionisation energy and +0.13 eV (+2.4%) in the gap."], "thickness_at_the_crystal's_density_nm": 2.15, "r²SCAN+rVV10_phase": "Of the 96 bonds that its middle has as cut, it has broken 2, and it has made 0 new. As vectors they lie 0.19 Å from the crystal's, and have 108% of the differences between their lengths. The coordination there is 6.4. So it keeps its phase.", "energies": {"about": "The film's energy over that of its crystal, for the area of its two faces, so it's their mean.", "surface_energy_J_per_m2": {"r²SCAN+rVV10": 1.668, "r²SCAN": 1.384, "PBEsol": 1.278, "LDA": 1.55, "one-shot HSE06": 1.236, "spread_as_percent_of_the_main_value": 26}, "the_compound's_usual_phase": "monoclinic (P2₁/c)", "the_film's_energy_over_that_phase's_crystal_meV_per_cation": {"r²SCAN+rVV10": 416.4, "r²SCAN": 380.7, "PBEsol": 353.1, "LDA": 383.6, "one-shot HSE06": 364.1}, "its_own_crystal's_part_of_that_meV_per_cation": {"r²SCAN+rVV10": 94.5, "r²SCAN": 113.7, "PBEsol": 106.7, "LDA": 84.5, "one-shot HSE06": 125.5}}, "r²SCAN+rVV10_stress": {"about": "The film's stress beyond its crystal's, as the mean of its two faces. It's positive where a face would shrink, and x is along the cell's first axis.", "surface_stress_N_per_m": {"xx": -6.37, "yy": 9.81, "xy": -0.13}}, "levels_eV": {"the_top's_vacuum_over_the_bottom's": {"r²SCAN+rVV10": -0.01, "r²SCAN": -0.01, "PBEsol": -0.01, "LDA": -0.01}, "about_the_edges": "Against the vacuum beside each face. The film's own edges are its last filled and first empty levels, wherever in the film they lie. The crystal's edges are those of the bulk, placed by the mean potential at the middle layers' cations, so they leave out surface states and confinement.", "the_film's_own_edges": {"r²SCAN+rVV10": {"top": {"ionisation_energy": 5.88, "electron_affinity": 1.9}, "bottom": {"ionisation_energy": 5.9, "electron_affinity": 1.91}, "gap": 3.98}, "one-shot HSE06": {"top": {"ionisation_energy": 6.64, "electron_affinity": 1.47}, "bottom": {"ionisation_energy": 6.66, "electron_affinity": 1.48}, "gap": 5.17}}, "the_crystal's_edges": {"r²SCAN+rVV10": {"top": {"ionisation_energy": 6.23, "electron_affinity": 1.42}, "bottom": {"ionisation_energy": 6.25, "electron_affinity": 1.44}, "gap": 4.81}, "one-shot HSE06": {"top": {"ionisation_energy": 6.94, "electron_affinity": 0.92}, "bottom": {"ionisation_energy": 6.95, "electron_affinity": 0.94}, "gap": 6.01}}}, "r²SCAN+rVV10_structure": {"about": "Coordinations are Hoppe's effective ones, with their weighted bond lengths. An anion's charge is Bader's, with its hydrogens'. A face's anions are those down to 1.2 Å under its outer layer of cations.", "space_group_within_0.05_A": "P-1", "its_cut_leaves_two_like_faces": true, "the_crystal": {"coordination": 6.7, "bond_A": 2.15, "bader_charge_e": 2.68, "anions": ["8 O on 4 cations at 2.22 Å, -1.34 e"]}, "layers_of_cations_from_the_top": {"coordination": [5.6, 6.6, 6.2, 6.6, 6.3, 6.5, 6.5, 6.3, 6.6, 6.2, 6.6, 5.6], "bond_A": [2.108, 2.137, 2.11, 2.138, 2.127, 2.139, 2.139, 2.126, 2.138, 2.111, 2.137, 2.108], "bader_charge_e": [2.61, 2.64, 2.65, 2.68, 2.67, 2.68, 2.68, 2.67, 2.68, 2.65, 2.64, 2.61]}, "spacings_between_them_A": [1.19, 2.408, 1.42, 2.135, 1.55, 2.043, 1.55, 2.137, 1.42, 2.409, 1.191], "their_changes_from_the_crystal's_percent": [-33.5, 34.5, -20.7, 19.3, -13.4, 14.1, -13.4, 19.4, -20.7, 34.6, -33.5], "each_face's_anions_and_any_foreign_ones_inside": {"top": ["4 O on 3 cations at 2.15 Å, -1.32 e"], "bottom": ["4 O on 3 cations at 2.15 Å, -1.32 e"]}, "cell_A": [[5.181, 0.0, 0.0], [0.0, 7.16, 0.0], [0.0, 0.0, 34.2]], "fractional_positions": {"O": "0.4574 0.5048 0.7954; 0.4534 0.9967 0.7952; 0.9864 0.5027 0.7936; 0.9849 0.9984 0.7932; 0.5072 0.2533 0.7428; 0.5005 0.7480 0.7410; 0.9871 0.7477 0.7388; 0.9922 0.2537 0.7388; 0.8013 0.4974 0.6877; 0.8094 0.0034 0.6876; 0.2989 0.0042 0.6839; 0.2902 0.4979 0.6825; 0.3824 0.7543 0.6327; 0.8630 0.2485 0.6320; 0.8717 0.7529 0.6319; 0.3713 0.2471 0.6314; 0.7244 0.9983 0.5803; 0.7357 0.5027 0.5800; 0.2316 0.5042 0.5788; 0.2185 0.9976 0.5767; 0.3209 0.2542 0.5274; 0.8070 0.7488 0.5260; 0.8158 0.2525 0.5259; 0.3106 0.7468 0.5259; 0.6832 0.4987 0.4742; 0.1885 0.0043 0.4741; 0.6922 0.0024 0.4741; 0.1780 0.4969 0.4726; 0.2804 0.7535 0.4233; 0.2675 0.2470 0.4213; 0.7633 0.2484 0.4201; 0.7745 0.7529 0.4197; 0.1270 0.5041 0.3686; 0.6268 0.9983 0.3681; 0.6354 0.5027 0.3681; 0.1160 0.9969 0.3673; 0.2083 0.2533 0.3175; 0.1995 0.7471 0.3161; 0.6890 0.7477 0.3124; 0.6974 0.2538 0.3123; 0.5064 0.4974 0.2613; 0.5116 0.0036 0.2612; 0.9983 0.0032 0.2590; 0.9915 0.4979 0.2572; 0.5142 0.7528 0.2069; 0.5127 0.2485 0.2064; 0.0457 0.7545 0.2048; 0.0417 0.2464 0.2046", "Zr": "0.2356 0.2526 0.7848; 0.7223 0.9996 0.7497; 0.1033 0.7525 0.6793; 0.5779 0.4996 0.6373; 0.0343 0.2521 0.5754; 0.5114 0.9996 0.5297; 0.9877 0.7515 0.4704; 0.4646 0.4990 0.4246; 0.9207 0.2517 0.3627; 0.3952 0.9988 0.3207; 0.7767 0.7516 0.2504; 0.2634 0.4986 0.2152", "Hf": "0.2355 0.7491 0.7840; 0.7249 0.5017 0.7495; 0.0955 0.2496 0.6790; 0.5844 0.0021 0.6380; 0.0264 0.7492 0.5750; 0.5186 0.5018 0.5301; 0.9804 0.2493 0.4700; 0.4725 0.0019 0.4251; 0.9142 0.7491 0.3621; 0.4030 0.5016 0.3210; 0.7739 0.2495 0.2505; 0.2635 0.0021 0.2160"}}, "run_times": ["a crystal's r²SCAN+rVV10 relaxation in VASP, with steps from PET-MAD, 6 runs (12 to 24 atoms): 246 to 776 s each on 16 vCPUs (AMD EPYC, Intel Xeon).", "a search of the faces with the learned potential PET-MAD, 2 runs (72 atoms): 195 to 299 s each on 16 vCPUs (Intel Xeon).", "a film's r²SCAN+rVV10 relaxation in VASP, with steps from PET-MAD, 3 runs (72 atoms): 1,066 to 1,889 s each on 16 vCPUs (AMD EPYC, Intel Xeon).", "relaxations with the learned potential PET-MAD, 2 runs (72 atoms): 64 to 65 s each on 8 vCPUs (AMD EPYC, Intel Xeon).", "a film's single points in VASP, in r²SCAN+rVV10, r²SCAN, PBEsol and the LDA, with Bader's charges by critic2 (72 atoms): 1,377 s on 16 vCPUs (AMD EPYC).", "a film's one-shot HSE06 single point in VASP, after one in r²SCAN+rVV10 (72 atoms): 1,823 s on 16 vCPUs (AMD EPYC).", "a crystal's single points in VASP, in r²SCAN+rVV10, r²SCAN, PBEsol and the LDA, with Bader's charges by critic2 (12 atoms): 167 s on 8 vCPUs (AMD EPYC).", "a crystal's one-shot HSE06 single point in VASP, after one in r²SCAN+rVV10, 3 runs (12 atoms): 121 to 210 s each on 8 vCPUs (AMD EPYC, Intel Xeon).", "a crystal's single points in VASP, in r²SCAN+rVV10, r²SCAN, PBEsol and the LDA, with Bader's charges by critic2, 2 runs (12 atoms): 173 to 322 s each on 16 vCPUs (AMD EPYC)."]}